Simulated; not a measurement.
{"formula": "Ti2Rh3Zn", "space_group": "P-3m1", "property": "electric field gradients and quadrupole couplings", "method": {"name": "r²SCAN", "program": "dft", "known_error": "In our tests on 74 crystals, 83 quadrupole couplings of various elements lay typically 10% from the measured ones, and within 25% four times in five, though small ones can be far off."}, "notes": ["The gradients are for atoms at rest. Vzz is the tensor's principal value of largest size. A coupling is the size of eQVzz/h, for the isotope's tabulated quadrupole moment Q (Stone, IAEA, INDC(NDS)-0833, 2021). A site's number counts its element's sites in the structure's order."], "values": {"sites": {"Ti1": {"Vzz_1e21_V_per_m2": -0.1, "asymmetry": 0.0, "isotope": "49Ti", "quadrupole_coupling_size_MHz": 0.604, "highest_NQR_line_MHz": 0.129}, "Ti2": {"Vzz_1e21_V_per_m2": 1.4, "asymmetry": 0.0, "isotope": "49Ti", "quadrupole_coupling_size_MHz": 8.34, "highest_NQR_line_MHz": 1.79}, "Ti3": {"Vzz_1e21_V_per_m2": -0.55, "asymmetry": 0.0, "isotope": "49Ti", "quadrupole_coupling_size_MHz": 3.3, "highest_NQR_line_MHz": 0.707}, "Rh1": {"Vzz_1e21_V_per_m2": 1.81, "asymmetry": 0.0}, "Rh2": {"Vzz_1e21_V_per_m2": 1.96, "asymmetry": 0.0}, "Rh3": {"Vzz_1e21_V_per_m2": -2.37, "asymmetry": 0.0}, "Zn": {"Vzz_1e21_V_per_m2": 0.3, "asymmetry": 0.0, "Vzz_axis": "along c (towards a neighbouring Rh)", "isotope": "67Zn", "quadrupole_coupling_size_MHz": 0.872, "highest_NQR_line_MHz": 0.262}}}, "structure": {"cell": {"a": 4.31, "c": 10.579}, "sites": [["Ti", "1a", 0, 0, 0], ["Ti", "1b", 0, 0, 0.5], ["Ti", "2d", "1/3", "2/3", 0.1795], ["Rh", "2c", 0, 0, 0.2459], ["Rh", "2d", "1/3", "2/3", 0.4191], ["Rh", "2d", "1/3", "2/3", 0.923], ["Zn", "2d", "1/3", "2/3", 0.6674]], "relaxed_in": "r²SCAN", "starting_structure": "a calculated one from the Alexandria database"}, "ground_state": {"method": "r²SCAN", "program": "dft", "energy_above_hull_meV_per_atom": 16, "magnetic_order": "none"}, "notes_on_the_results": {"notes": ["At Ti1, Ti2, Ti3, Rh1, Rh2 and Rh3, a coarser mesh of k-points may change the gradient by up to a quarter, or by 0.04 × 10²¹ V/m² where it is small."]}, "run_times": {"this_property": ["r²SCAN single point with electric field gradients (12 atoms, 1,125 k-points): 17 s on 16 vCPUs (AMD EPYC).", "r²SCAN single point with electric field gradients (12 atoms, 576 k-points): 29 s on 4 vCPUs (AMD EPYC).", "Together these used 6.5 vCPU-minutes."]}}